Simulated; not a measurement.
{"formula": "AgInTeSe", "space_group": "Cc", "property": "point defect", "of": {"defect": "N on Te's site"}, "method": {"name": "HSE06 supercell at one k-point, with the atoms held where r²SCAN+rVV10 left them after a search in PBEsol, and corrected for its size", "program": "VASP 6.6.1, with our DFT code for the band gap and the permittivities, and pydefect 0.10.1 for the correction"}, "notes": ["Charges from +1 to −1 were calculated, in a supercell of 48 atoms whose images lie 11.7 Å apart. There, at one mean-value k-point, away from Γ, VASP relaxed eight defect structures with PBEsol, and then, with r²SCAN+rVV10, the best at each charge that the defect held. A relaxation stops, often at its first step in the second functional, once it is predicted to gain under 4 meV more in the first or 8 meV in the second, and that gain is counted. One that runs out of steps may have up to 50 meV left. The size correction (after Kumagai and Oba) uses a static permittivity of 10.3 to 11.2 by axis, from our DFT code's perturbation theory with r²SCAN. That functional gives this crystal a direct gap of only 0.48 eV, so the permittivity is a rough one, from a coarse k-mesh that avoids the points of high symmetry.", "Only the nearest neighbours are listed, so longer bonds may be left out.", "A shallow level's depth isn't the hybrid's own, since the model takes its mass and permittivity from the study in r²SCAN.", "The remaining notes are on the crystal's structure and ground state.", "r²SCAN+rVV10 puts Cu's and Ag's filled d levels too high, so such a compound's gap is typically 0.6 to 1.1 eV too narrow, and can close.", "With spin–orbit coupling a gap in r²SCAN+rVV10 is usually too narrow, so it needn't be nearer the real one than the gap without."], "structure": {"cell": {"a": 8.888, "b": 8.899, "c": 7.527, "beta": 125.23}, "sites": [["Ag", "4a", 0, 0.1396, 0], ["In", "4a", 0.0198, 0.383, 0.4984], ["Te", "4a", 0.135, 0.1214, 0.7482], ["Se", "4a", 0.1362, 0.3796, 0.2495]], "relaxed_in": "r²SCAN+rVV10", "starting_structure": "a calculated one from the Open Quantum Materials Database"}, "values": {"host_band_gap_eV": 0.92, "stable_charges": [0, -1], "transition_levels": [{"charges": "0/-1", "above_valence_band_eV": 0.04, "below_conduction_band_eV": 0.88, "kind": "shallow acceptor"}]}, "ground_state": {"method": "r²SCAN+rVV10", "program": "our DFT code", "energy_above_hull_meV_per_atom": 7, "magnetic_order": "none"}, "notes_on_the_results": {"notes": ["VASP then ran HSE06 on two of the defect's structures and on the perfect cell, with the atoms held. Those are the states that were stable in r²SCAN or might become so, and the hybrid hasn't tested any other charge. The valence-band top is the perfect cell's highest level, moved by r²SCAN's step from its k-point to the true top, and the gap of 0.9 eV is HSE06's by our DFT code. These values leave out spin–orbit coupling, which narrows the ground state's gap by 0.10 eV.", "As the Fermi level rises through the gap, the defect's charge goes from 0 to −1. (0/−1) is shallow: no deeper state of its hole was found, and a hydrogen-like model with a calculated band mass of 0.37 free-electron masses binds it by roughly 0.045 eV. No positive state was found to be stable in the gap.", "Counting from the valence-band top, the study from r²SCAN+rVV10's energies, in the same gap, has (0/−1) shallow, about 0.045 eV from the valence-band top by a hydrogen-like model.", "At a charge of −1, it has 2 In at 2.11 Å and 2 Ag at 2.22 Å, where Te had 2 Ag at 2.78 Å and 2 In at 2.79 Å, and lies 0.4 Å off the site, and 2 Ag atoms have moved 0.8 Å towards the defect's site."], "on_the_method": {"known_error": "Only two deep acceptors' levels were checked, which were 0.06 and 0.13 eV deeper than measured."}}, "run_times": {"this_property": ["Our DFT code, r²SCAN single point, 2 runs (8 atoms): 12 s (36 k-points) and 30 s (180 k-points) on 4 vCPUs (AMD EPYC).", "Our DFT code, r²SCAN single point with band energies (8 atoms, 100 k-points, bands at 146 k-points): 18 s on 16 vCPUs (AMD EPYC).", "Our DFT code, r²SCAN single point with band energies (8 atoms, 100 k-points, bands at 5 k-points): 19 s on 4 vCPUs (AMD EPYC).", "Our DFT code, HSE06 single point with band energies (8 atoms, 75 k-points, bands at 1 k-point): 2.7 min on 16 vCPUs (AMD EPYC).", "Our DFT code, HSE06 single point (8 atoms, 75 k-points): 2.3 min on 16 vCPUs (AMD EPYC).", "Our DFT code, r²SCAN single point with band energies (8 atoms, 75 k-points, bands at 4 k-points): 14 s on 4 vCPUs (AMD EPYC).", "Our DFT code, r²SCAN DFPT permittivity and Born charges with their ground state (8 atoms, 32 k-points): 2.3 min on 16 vCPUs (AMD EPYC).", "Our DFT code, r²SCAN DFPT Γ-point phonons with their ground state (8 atoms, 32 k-points): 12 min on 16 vCPUs (AMD EPYC).", "pydefect, finite-size charge corrections, 8 runs: 2 s each on 4 vCPUs (AMD EPYC), summing to 16 s.", "Its runs, timed or not, include those on the perfect crystal, and the semilocal search for the defect's structures."]}}